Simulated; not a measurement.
{"formula": "CsNd2Ag3Te5", "space_group": "Cmcm", "property": "effective masses", "method": {"name": "r²SCAN+rVV10 without spin–orbit coupling or phonons, as the bare bands' conductivity masses, averaged over each edge's carriers at 300 K", "program": "Our DFT code and BoltzTraP2 26.3.1", "known_error": "We have no test with 4f electrons in the core, and in our tests against HSE06 with spin–orbit coupling, r²SCAN's mean masses were 8% off for the electrons of 12 semiconductors and 13% off for the holes of nine, which were mostly too light."}, "notes": ["A carrier's mass is the harmonic mean over directions.", "The distance to the next band is the least at one k-point, among the states within 0.1 eV of the edge.", "Spin–orbit coupling on its heavy atoms can change the masses markedly.", "Real 4f levels, which are left out, can lie within the gap, and then take the place of a band edge.", "Coordinates of k are in the reciprocal axes of the conventional cell.", "The remaining notes are on the crystal's structure and ground state.", "Nd is calculated as trivalent, with its 4f electrons held in the core, so their moment and levels are left out. Its PAW file is pslibrary's, regenerated with an added f projector that was set by agreement with VASP.", "r²SCAN+rVV10 puts Cu's and Ag's filled d levels too high, so such a compound's gap is typically 0.6 to 1.1 eV too narrow, and can close.", "With spin–orbit coupling a gap in r²SCAN+rVV10 is usually too narrow, so it needn't be nearer the real one than the gap without.", "The ground state's values with spin–orbit coupling are our DFT code's without it, plus the changes that VASP finds in r²SCAN, since our DFT code can't add it with our PAW files that hold 4f electrons in the core."], "caution": "The crystal's structure or ground state is in some doubt; see the notes after the results.", "values": {"electron_mass_mₑ": 0.52, "electron_masses_by_direction_mₑ": {"along a": 0.24, "along c": 1.2, "along b": 1.3}, "electron_density_of_states_mass_mₑ": 0.63, "effective_density_of_conduction_states_at_300_K_per_cm3": 1.3e+19, "conduction_bottom_at": "zone-boundary point k = (0, 1, 0)", "distance_to_the_next_conduction_band_eV": 0.0, "hole_mass_mₑ": 0.39, "hole_masses_by_direction_mₑ": {"along a": 0.19, "along c": 0.62, "along b": 1.3}, "hole_density_of_states_mass_mₑ": 0.49, "effective_density_of_valence_states_at_300_K_per_cm3": 8.5e+18, "valence_top_at": "Γ", "distance_to_the_next_valence_band_eV": 0.07}, "structure": {"cell": {"a": 4.612, "b": 16.144, "c": 18.847}, "sites": [["Cs", "4c", 0, 0.0583, 0.25], ["Ag", "4c", 0, 0.34, 0.25], ["Ag", "8f", 0, 0.4146, 0.5277], ["Nd", "8f", 0, 0.1909, 0.5935], ["Te", "4c", 0, 0.7443, 0.25], ["Te", "8f", 0, 0.1714, 0.0731], ["Te", "8f", 0, 0.4411, 0.1209]], "relaxed_in": "r²SCAN+rVV10", "starting_structure": "a measured one from the Crystallography Open Database"}, "ground_state": {"method": "r²SCAN+rVV10", "program": "our DFT code", "energy_above_hull_meV_per_atom": 0, "magnetic_order_without_4f_moments": "none"}, "notes_on_the_results": {"notes": ["The remaining notes are on the crystal's structure and ground state.", "The ground state's band edges weren't searched for again with spin–orbit coupling, so its gap with that may be too wide."]}, "run_times": {"this_property": ["Our DFT code, r²SCAN+rVV10 single point with band energies, 6 runs (22 atoms, 20 k-points): from 24 s (bands at 28 k-points) to 95 s (bands at 320 k-points) on 16 vCPUs (AMD EPYC), summing to 6.9 min.", "BoltzTraP2, band interpolation and Boltzmann transport (22 atoms, 11 bands, 644 irreducible k-points): 9 s on 4 vCPUs (AMD EPYC).", "Together these used 1.9 vCPU-hours."]}}